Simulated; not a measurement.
{"formula": "SrCa2Sn3Te6", "space_group": "C2/m", "property": "refractive index and optical absorption", "method": {"name": "r²SCAN+rVV10 by independent particles, moved to HSE06's gap, without excitons, local fields, phonons or spin–orbit coupling", "program": "dft", "known_error": "In our tests on 54 crystals with direct gaps over 1.2 eV, it missed the refractive index measured below the gap by 3% on average, while Abbe numbers were about a quarter too high, and absorption near the edge was often only half the measured."}, "notes": ["If p, d or f levels of Te form a band edge, spin–orbit coupling mixes them, which can brighten a weak or forbidden transition, though not one that parity forbids.", "The onsets share the error of HSE06's gap. In our tests on 150 semiconductors to which it gave 1 to 4 eV, HSE06 missed the measured gap by 0.3 eV on average, and was up to about 1 eV too narrow in ionic ones.", "Coordinates of k are in the reciprocal axes of the conventional cell.", "The remaining notes are on the crystal's structure and ground state.", "The gap in r²SCAN+rVV10 is typically 20 to 30% too narrow, by our tests.", "With spin–orbit coupling a gap in r²SCAN+rVV10 is usually too narrow, so it needn't be nearer the real one than the gap without."], "caution": "Some of these results are doubtful; see the notes after them.", "structure": {"cell": {"a": 19.835, "b": 4.532, "c": 9.125, "beta": 103.71}, "sites": [["Sr", "2a", 0, 0, 0], ["Ca", "4i", 0.3321, 0, 0.6644], ["Sn", "2c", 0, 0, 0.5], ["Sn", "4i", 0.3328, 0, 0.168], ["Te", "4i", 0.1669, 0, 0.5839], ["Te", "4i", 0.1708, 0, 0.088], ["Te", "4i", 0.4974, 0, 0.7406]], "relaxed_in": "r²SCAN+rVV10", "starting_structure": "a calculated one from the Alexandria database"}, "values": {"refractive_index_at_long_wavelengths": 3.29, "electronic_permittivity": 10.8, "refractive_index_at_589_nm": 4.2, "refractive_index_at_589_nm_by_polarisation": {"at 35° from c": 3.89, "at 49° from a": 4.35, "along b": 4.35}, "birefringence_at_long_wavelengths": 0.108, "birefringence_at_589_nm": 0.461, "abbe_number": null, "onset_of_direct_absorption_at_1_per_μm_eV": 1.83, "onset_above_band_gap_eV": 0.27, "onset_of_direct_absorption_at_10_per_μm_eV": 2.18, "direct_absorption_at_589_nm_per_μm": 7.3, "efficiency_of_an_ideal_solar_cell_0.5_μm_thick_by_direct_absorption_percent": 23.8}, "ground_state": {"method": "r²SCAN+rVV10", "program": "dft", "energy_above_hull_meV_per_atom": 58, "magnetic_order": "none"}, "notes_on_the_results": {"notes": ["Every transition is moved up by 0.20 eV, which makes the least direct gap 1.56 eV, as in HSE06. That is also its band gap.", "The transition across r²SCAN+rVV10's least direct gap, at the zone-boundary point k = (1, 0, −0.5), is weak: its Kane energy 2|p|²/m is 0.67 eV, as a mean over polarisations. The first transition at that point whose mean Kane energy is 1 eV or more lies 0.28 eV higher.", "The polarisations' onsets lie close together: their spread, from where one reaches 1 per μm to where all do, is 0.06 eV.", "Up to 9 eV, the mean ε₂, smoothed, has a peak of 27 at 3.8 eV.", "Light of 589 nm lies above the direct gap, so the index there is the real part of a complex one, which we haven't tested and which can change fast with the wavelength. The mean index rises by 0.2225 from 656 to 486 nm, for an Abbe number of 14.4, which doesn't count, since the crystal absorbs at or near those wavelengths.", "Sunlight (AM1.5G) offers 26.9 mA/cm² above the band gap of 1.56 eV, of which a film 500 nm thick on a mirror, with no reflection at its front, absorbs 20.6. With only the radiative loss of a perfect absorber with that gap, a film's efficiency would be 23.8%.", "Spin–orbit coupling, which is left out, narrows the least direct gap by 0.19 eV, and may move the onsets by as much. The absorption at 589 nm could then be much stronger."]}, "run_times": {"this_property": ["HSE06 single point with band energies (12 atoms, 36 k-points, bands at 5 k-points): 49 s on 16 vCPUs (AMD EPYC).", "r²SCAN+rVV10 single point with independent-particle optics, 2 runs (12 atoms, 36 k-points): 45 s (1 k-point for the optics, 36 empty bands) and 16 min (84 empty bands) on 4 vCPUs (AMD EPYC).", "Together these used 79 vCPU-minutes."]}}